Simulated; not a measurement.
{"series": "Ions by the loss of X from WO2X2, in the gas", "what_changes": "the ligand X", "about": "These values are gathered from the members' own records, and the series may have further members that aren't given here. A pair of members is compared in the methods that have both. The methods disagree on it if two put it in opposite orders, each by more than any stated margin, and it's otherwise too close to tell if one is within that margin. Signs are counted likewise. A percentage is null where the mean size is within the margin. Agreement between methods doesn't show that they're right.", "quantities": [{"quantity": "the threshold at 0 K of dissociative attachment, with the electron on what is lost, in eV", "methods_and_checks": ["A threshold is the least energy that an electron has to bring for the parts at rest, with no barrier or resonance calculated, and a negative one means that the step gives out energy. Single points in PySCF, in a triple-zeta basis with diffuse functions (quadruple zeta for CCSD(T)), on ωB97X-D3(BJ) structures, with a shared spin–orbit shift and, unless the value is vertical, zero-point energy. A member may never have been made. Each ion has the lowest form that any start reached. Other isomers weren't searched for, and may lie lower. Thresholds of attachment aren't checked against measurements."], "members": [{"member": "e⁻ + WO2H2 → WO2H + H⁻ (X = H)", "ωB97M-V": 2.67, "PBE0-D3(BJ)": 2.76, "r²SCAN-D4": 2.72, "B2GP-PLYP-D3(BJ)": 2.91, "CCSD(T)": 2.73}, {"member": "e⁻ + WO2Me2 → WO2Me + CH3⁻ (X = Me)", "ωB97M-V": 3.5, "PBE0-D3(BJ)": 3.59, "r²SCAN-D4": 3.54, "B2GP-PLYP-D3(BJ)": 3.61, "CCSD(T)": 3.45}, {"member": "e⁻ + WO2Et2 → WO2Et + C2H5⁻ (X = Et)", "note": "WO2Et has 1 further W–C contact at a bonding distance (2.49 Å) and 1 further W–H contact at a bonding distance (2.07 Å).", "ωB97M-V": 3.43, "PBE0-D3(BJ)": 3.53, "r²SCAN-D4": 3.47, "B2GP-PLYP-D3(BJ)": 3.62, "CCSD(T)": 3.43}, {"member": "e⁻ + WO2F2 → WO2F + F⁻ (X = F)", "ωB97M-V": 2.69, "PBE0-D3(BJ)": 2.75, "r²SCAN-D4": 2.9, "B2GP-PLYP-D3(BJ)": 2.75, "CCSD(T)": 2.67}, {"member": "e⁻ + WO2Cl2 → WO2Cl + Cl⁻ (X = Cl)", "ωB97M-V": 0.96, "PBE0-D3(BJ)": 1.1, "r²SCAN-D4": 1.16, "B2GP-PLYP-D3(BJ)": 1.21, "CCSD(T)": 1.04}, {"member": "e⁻ + WO2Br2 → WO2Br + Br⁻ (X = Br)", "ωB97M-V": 0.59, "PBE0-D3(BJ)": 0.73, "r²SCAN-D4": 0.78, "B2GP-PLYP-D3(BJ)": 0.92, "CCSD(T)": 0.67}, {"member": "e⁻ + WO2I2 → WO2I + I⁻ (X = I)", "ωB97M-V": 0.13, "PBE0-D3(BJ)": 0.32, "r²SCAN-D4": 0.33, "B2GP-PLYP-D3(BJ)": 0.61, "CCSD(T)": 0.25}, {"member": "e⁻ + WO2(NH2)2 → WO2(NH2) + NH2⁻ (X = NH2, amido)", "ωB97M-V": 3.63, "PBE0-D3(BJ)": 3.74, "r²SCAN-D4": 3.71, "B2GP-PLYP-D3(BJ)": 3.74, "CCSD(T)": 3.55}, {"member": "e⁻ + WO2(NMe2)2 → WO2(NMe2) + NMe2⁻ (X = NMe2, dimethylamido)", "ωB97M-V": 3.32, "PBE0-D3(BJ)": 3.38, "r²SCAN-D4": 3.31, "B2GP-PLYP-D3(BJ)": 3.54}, {"member": "e⁻ + WO2(NEtMe)2 → WO2(NEtMe) + NEtMe⁻ (X = NEtMe, ethylmethylamido)", "ωB97M-V": 3.22, "PBE0-D3(BJ)": 3.29, "r²SCAN-D4": 3.2, "B2GP-PLYP-D3(BJ)": 3.46}, {"member": "e⁻ + WO2(NEt2)2 → WO2(NEt2) + NEt2⁻ (X = NEt2, diethylamido)", "ωB97M-V": 3.16, "PBE0-D3(BJ)": 3.22, "r²SCAN-D4": 3.12, "B2GP-PLYP-D3(BJ)": 3.41}, {"member": "e⁻ + WO2(OH)2 → WO2(OH) + OH⁻ (X = OH, hydroxo)", "ωB97M-V": 3.37, "PBE0-D3(BJ)": 3.47, "r²SCAN-D4": 3.53, "B2GP-PLYP-D3(BJ)": 3.44, "CCSD(T)": 3.31}, {"member": "e⁻ + WO2(OMe)2 → WO2(OMe) + OCH3⁻ (X = OMe, methoxo)", "ωB97M-V": 3.07, "PBE0-D3(BJ)": 3.11, "r²SCAN-D4": 3.15, "B2GP-PLYP-D3(BJ)": 3.24, "CCSD(T)": 3.1}, {"member": "e⁻ + WO2(OEt)2 → WO2(OEt) + OEt⁻ (X = OEt, ethoxo)", "ωB97M-V": 2.98, "PBE0-D3(BJ)": 3.02, "r²SCAN-D4": 3.04, "B2GP-PLYP-D3(BJ)": 3.15}, {"member": "e⁻ + WO2(OiPr)2 → WO2(OiPr) + OiPr⁻ (X = OiPr, isopropoxo)", "ωB97M-V": 2.99, "PBE0-D3(BJ)": 3.04, "r²SCAN-D4": 3.04, "B2GP-PLYP-D3(BJ)": 3.17}, {"member": "e⁻ + WO2(OtBu)2 → WO2(OtBu) + OtBu⁻ (X = OtBu, tert-butoxo)", "ωB97M-V": 3.01, "PBE0-D3(BJ)": 3.05, "r²SCAN-D4": 3.06, "B2GP-PLYP-D3(BJ)": 3.2}], "agreement": {"margin": 0.05, "all methods": {"on_each_member's_sign": {"agree": 16, "disagree": 0}, "on_each_pair's_order": {"agree": 106, "disagree": 3, "too_close_to_tell": 11}}, "PBE0-D3(BJ) against ωB97M-V": {"on_each_member's_sign": {"agree": 16, "disagree": 0}, "on_each_pair's_order": {"agree": 115, "disagree": 0, "too_close_to_tell": 5}, "mean_difference": 0.0862, "mean_absolute_difference_as_percent_of_the_mean_size": 3.2, "mean_absolute_difference_in_changes_between_members_as_percent_of_their_mean_size": 4.4}, "r²SCAN-D4 against ωB97M-V": {"on_each_member's_sign": {"agree": 16, "disagree": 0}, "on_each_pair's_order": {"agree": 111, "disagree": 1, "too_close_to_tell": 8}, "mean_difference": 0.0838, "mean_absolute_difference_as_percent_of_the_mean_size": 3.5, "mean_absolute_difference_in_changes_between_members_as_percent_of_their_mean_size": 8.7}, "B2GP-PLYP-D3(BJ) against ωB97M-V": {"on_each_member's_sign": {"agree": 16, "disagree": 0}, "on_each_pair's_order": {"agree": 110, "disagree": 0, "too_close_to_tell": 10}, "mean_difference": 0.204, "mean_absolute_difference_as_percent_of_the_mean_size": 7.6, "mean_absolute_difference_in_changes_between_members_as_percent_of_their_mean_size": 10.3}, "CCSD(T) against ωB97M-V": {"on_each_member's_sign": {"agree": 10, "disagree": 0}, "on_each_pair's_order": {"agree": 43, "disagree": 0, "too_close_to_tell": 2}, "mean_difference": 0.016, "mean_absolute_difference_as_percent_of_the_mean_size": 2.4, "mean_absolute_difference_in_changes_between_members_as_percent_of_their_mean_size": 5.5}}}, {"quantity": "the threshold at 0 K of dissociative ionisation, in eV", "methods_and_checks": ["A threshold is the least energy that an electron has to bring for the parts at rest, with no barrier or resonance calculated, and a negative one means that the step gives out energy. Single points in PySCF, in a triple-zeta basis with diffuse functions (quadruple zeta for CCSD(T)), on ωB97X-D3(BJ) structures, with a shared spin–orbit shift and, unless the value is vertical, zero-point energy. A member may never have been made. Each ion has the lowest form that any start reached. Other isomers weren't searched for, and may lie lower. The check that follows covers only the members that are marked as within it. On 16 measured thresholds of dissociative ionisation (of halomethanes, three hydrides and three carbonyls), ωB97M-V is off by a mean of 0.25 eV (2.1%), which passes the limit of 3% that was set beforehand, as do its trends."], "members": [{"member": "e⁻ + WO2H2 → WO2H⁺ + H + 2 e⁻ (X = H)", "ωB97M-V": 12.52, "PBE0-D3(BJ)": 12.36, "r²SCAN-D4": 12.42, "B2GP-PLYP-D3(BJ)": 12.19, "CCSD(T)": 12.31}, {"member": "e⁻ + WO2Me2 → WO2Me⁺ + CH3 + 2 e⁻ (X = Me)", "ωB97M-V": 12.27, "PBE0-D3(BJ)": 12.12, "r²SCAN-D4": 11.99, "B2GP-PLYP-D3(BJ)": 11.95, "CCSD(T)": 12.02}, {"member": "e⁻ + WO2Et2 → WO2Et⁺ + C2H5 + 2 e⁻ (X = Et)", "ωB97M-V": 11.51, "PBE0-D3(BJ)": 11.39, "r²SCAN-D4": 11.26, "B2GP-PLYP-D3(BJ)": 11.33, "CCSD(T)": 11.38}, {"member": "e⁻ + WO2F2 → WO2F⁺ + F + 2 e⁻ (X = F)", "ωB97M-V": 15.89, "PBE0-D3(BJ)": 15.77, "r²SCAN-D4": 15.91, "B2GP-PLYP-D3(BJ)": 15.68, "CCSD(T)": 15.73}, {"member": "e⁻ + WO2Cl2 → WO2Cl⁺ + Cl + 2 e⁻ (X = Cl)", "ωB97M-V": 14.13, "PBE0-D3(BJ)": 14.09, "r²SCAN-D4": 14.15, "B2GP-PLYP-D3(BJ)": 13.99, "CCSD(T)": 13.99}, {"member": "e⁻ + WO2Br2 → WO2Br⁺ + Br + 2 e⁻ (X = Br)", "ωB97M-V": 13.27, "PBE0-D3(BJ)": 13.32, "r²SCAN-D4": 13.38, "B2GP-PLYP-D3(BJ)": 13.26, "CCSD(T)": 13.2}, {"member": "e⁻ + WO2I2 → WO2I⁺ + I + 2 e⁻ (X = I)", "ωB97M-V": 12.29, "PBE0-D3(BJ)": 12.36, "r²SCAN-D4": 12.36, "B2GP-PLYP-D3(BJ)": 12.36, "CCSD(T)": 12.21}, {"member": "e⁻ + WO2(NH2)2 → WO2(NH2)⁺ + NH2 + 2 e⁻ (X = NH2, amido)", "ωB97M-V": 13.05, "PBE0-D3(BJ)": 12.91, "r²SCAN-D4": 12.83, "B2GP-PLYP-D3(BJ)": 12.82, "CCSD(T)": 12.85}, {"member": "e⁻ + WO2(NMe2)2 → WO2(NMe2)⁺ + NMe2 + 2 e⁻ (X = NMe2, dimethylamido)", "ωB97M-V": 12.03, "PBE0-D3(BJ)": 11.87, "r²SCAN-D4": 11.73, "B2GP-PLYP-D3(BJ)": 11.86}, {"member": "e⁻ + WO2(NEtMe)2 → WO2(NEtMe)⁺ (rearranged) + NEtMe + 2 e⁻ (X = NEtMe, ethylmethylamido)", "note": "WO2(NEtMe)⁺ has 1 new W–C contact at a bonding distance (2.66 Å). So this value isn't comparable with an intact ion's.", "ωB97M-V": 11.9, "PBE0-D3(BJ)": 11.72, "r²SCAN-D4": 11.57, "B2GP-PLYP-D3(BJ)": 11.77}, {"member": "e⁻ + WO2(NEt2)2 → WO2(NEt2)⁺ (rearranged) + NEt2 + 2 e⁻ (X = NEt2, diethylamido)", "note": "WO2(NEt2)⁺ has 1 new W–C contact at a bonding distance (2.70 Å). So this value isn't comparable with an intact ion's.", "ωB97M-V": 11.85, "PBE0-D3(BJ)": 11.65, "r²SCAN-D4": 11.49, "B2GP-PLYP-D3(BJ)": 11.72}, {"member": "e⁻ + WO2(OH)2 → WO2(OH)⁺ + OH + 2 e⁻ (X = OH, hydroxo)", "ωB97M-V": 14.29, "PBE0-D3(BJ)": 14.16, "r²SCAN-D4": 14.19, "B2GP-PLYP-D3(BJ)": 14.09, "CCSD(T)": 14.15}, {"member": "e⁻ + WO2(OMe)2 → WO2(OMe)⁺ + OCH3 + 2 e⁻ (X = OMe, methoxo)", "ωB97M-V": 13.38, "PBE0-D3(BJ)": 13.2, "r²SCAN-D4": 13.18, "B2GP-PLYP-D3(BJ)": 13.24, "CCSD(T)": 13.31}, {"member": "e⁻ + WO2(OEt)2 → WO2(OEt)⁺ + OEt + 2 e⁻ (X = OEt, ethoxo)", "note": "OEt keeps 1 imaginary mode, of up to 64i cm⁻¹, which pushing the atoms that way didn't remove.", "ωB97M-V": 13.26, "PBE0-D3(BJ)": 13.08, "r²SCAN-D4": 13.05, "B2GP-PLYP-D3(BJ)": 13.14}, {"member": "e⁻ + WO2(OiPr)2 → WO2(OiPr)⁺ + OiPr + 2 e⁻ (X = OiPr, isopropoxo)", "ωB97M-V": 13.36, "PBE0-D3(BJ)": 13.16, "r²SCAN-D4": 13.12, "B2GP-PLYP-D3(BJ)": 13.23}, {"member": "e⁻ + WO2(OtBu)2 → WO2(OtBu)⁺ + OtBu + 2 e⁻ (X = OtBu, tert-butoxo)", "ωB97M-V": 13.35, "PBE0-D3(BJ)": 13.13, "r²SCAN-D4": 13.09, "B2GP-PLYP-D3(BJ)": 13.22}], "agreement": {"margin": 0.05, "all methods": {"on_each_member's_sign": {"agree": 16, "disagree": 0}, "on_each_pair's_order": {"agree": 108, "disagree": 4, "too_close_to_tell": 8}}, "PBE0-D3(BJ) against ωB97M-V": {"on_each_member's_sign": {"agree": 16, "disagree": 0}, "on_each_pair's_order": {"agree": 109, "disagree": 3, "too_close_to_tell": 8}, "mean_difference": -0.129, "mean_absolute_difference_as_percent_of_the_mean_size": 1.1, "mean_absolute_difference_in_changes_between_members_as_percent_of_their_mean_size": 7.1}, "r²SCAN-D4 against ωB97M-V": {"on_each_member's_sign": {"agree": 16, "disagree": 0}, "on_each_pair's_order": {"agree": 109, "disagree": 3, "too_close_to_tell": 8}, "mean_difference": -0.164, "mean_absolute_difference_as_percent_of_the_mean_size": 1.5, "mean_absolute_difference_in_changes_between_members_as_percent_of_their_mean_size": 13.7}, "B2GP-PLYP-D3(BJ) against ωB97M-V": {"on_each_member's_sign": {"agree": 16, "disagree": 0}, "on_each_pair's_order": {"agree": 110, "disagree": 1, "too_close_to_tell": 9}, "mean_difference": -0.156, "mean_absolute_difference_as_percent_of_the_mean_size": 1.3, "mean_absolute_difference_in_changes_between_members_as_percent_of_their_mean_size": 8.6}, "CCSD(T) against ωB97M-V": {"on_each_member's_sign": {"agree": 10, "disagree": 0}, "on_each_pair's_order": {"agree": 44, "disagree": 0, "too_close_to_tell": 1}, "mean_difference": -0.145, "mean_absolute_difference_as_percent_of_the_mean_size": 1.1, "mean_absolute_difference_in_changes_between_members_as_percent_of_their_mean_size": 5.0}}}, {"quantity": "the threshold at 0 K of dissociative attachment, with the electron on what remains, in eV", "methods_and_checks": ["A threshold is the least energy that an electron has to bring for the parts at rest, with no barrier or resonance calculated, and a negative one means that the step gives out energy. Single points in PySCF, in a triple-zeta basis with diffuse functions (quadruple zeta for CCSD(T)), on ωB97X-D3(BJ) structures, with a shared spin–orbit shift and, unless the value is vertical, zero-point energy. A member may never have been made. Each ion has the lowest form that any start reached. Other isomers weren't searched for, and may lie lower. Thresholds of attachment aren't checked against measurements."], "members": [{"member": "e⁻ + WO2H2 → WO2H⁻ + H (X = H)", "note": "The methods disagree on the spin of WO2H⁻: the triplet is lower in PBE0-D3(BJ), by up to 0.04 eV. The relaxed WO2H⁻ is taken as the singlet in every method. In ωB97M-V, WO2H⁻ is a mixture of spins (⟨S²⟩ is 0.55, against 0.00 for a pure singlet), and no energy is corrected for that.", "ωB97M-V": 1.24, "PBE0-D3(BJ)": 1.29, "r²SCAN-D4": 1.35, "B2GP-PLYP-D3(BJ)": 1.47, "CCSD(T)": 1.36}, {"member": "e⁻ + WO2Me2 → WO2Me⁻ + CH3 (X = Me)", "ωB97M-V": 1.56, "PBE0-D3(BJ)": 1.72, "r²SCAN-D4": 1.71, "B2GP-PLYP-D3(BJ)": 1.7, "CCSD(T)": 1.5}, {"member": "e⁻ + WO2Et2 → WO2Et⁻ (rearranged) + C2H5 (X = Et)", "note": "WO2Et⁻ has 1 stretched or broken C–H bond (2.53 Å). So this value isn't comparable with an intact ion's.", "ωB97M-V": 0.11, "PBE0-D3(BJ)": 0.21, "r²SCAN-D4": 0.13, "B2GP-PLYP-D3(BJ)": 0.27, "CCSD(T)": 0.14}, {"member": "e⁻ + WO2F2 → WO2F⁻ + F (X = F)", "ωB97M-V": 3.42, "PBE0-D3(BJ)": 3.55, "r²SCAN-D4": 3.87, "B2GP-PLYP-D3(BJ)": 3.61, "CCSD(T)": 3.43}, {"member": "e⁻ + WO2Cl2 → WO2Cl⁻ + Cl (X = Cl)", "ωB97M-V": 1.92, "PBE0-D3(BJ)": 2.17, "r²SCAN-D4": 2.38, "B2GP-PLYP-D3(BJ)": 2.21, "CCSD(T)": 1.95}, {"member": "e⁻ + WO2Br2 → WO2Br⁻ + Br (X = Br)", "ωB97M-V": 1.19, "PBE0-D3(BJ)": 1.56, "r²SCAN-D4": 1.76, "B2GP-PLYP-D3(BJ)": 1.65, "CCSD(T)": 1.31}, {"member": "e⁻ + WO2I2 → WO2I⁻ + I (X = I)", "note": "The spin–orbit shift, which is only rough for a transition metal's ions, is 0.31 eV for this value. In ωB97M-V, WO2I⁻ is a mixture of spins (⟨S²⟩ is 0.21, against 0.00 for a pure singlet), and no energy is corrected for that.", "ωB97M-V": 0.4, "PBE0-D3(BJ)": 0.81, "r²SCAN-D4": 0.9, "B2GP-PLYP-D3(BJ)": 1.12, "CCSD(T)": 0.57}, {"member": "e⁻ + WO2(NH2)2 → WO2(NH2)⁻ + NH2 (X = NH2, amido)", "ωB97M-V": 2.41, "PBE0-D3(BJ)": 2.56, "r²SCAN-D4": 2.61, "B2GP-PLYP-D3(BJ)": 2.58, "CCSD(T)": 2.36}, {"member": "e⁻ + WO2(NMe2)2 → WO2(NMe2)⁻ + NMe2 (X = NMe2, dimethylamido)", "ωB97M-V": 1.98, "PBE0-D3(BJ)": 2.15, "r²SCAN-D4": 2.16, "B2GP-PLYP-D3(BJ)": 2.31}, {"member": "e⁻ + WO2(NEtMe)2 → WO2(NEtMe)⁻ + NEtMe (X = NEtMe, ethylmethylamido)", "ωB97M-V": 1.98, "PBE0-D3(BJ)": 2.15, "r²SCAN-D4": 2.14, "B2GP-PLYP-D3(BJ)": 2.33}, {"member": "e⁻ + WO2(NEt2)2 → WO2(NEt2)⁻ + NEt2 (X = NEt2, diethylamido)", "ωB97M-V": 2.04, "PBE0-D3(BJ)": 2.2, "r²SCAN-D4": 2.18, "B2GP-PLYP-D3(BJ)": 2.4}, {"member": "e⁻ + WO2(OH)2 → WO2(OH)⁻ + OH (X = OH, hydroxo)", "ωB97M-V": 2.87, "PBE0-D3(BJ)": 3.01, "r²SCAN-D4": 3.2, "B2GP-PLYP-D3(BJ)": 3.07, "CCSD(T)": 2.87}, {"member": "e⁻ + WO2(OMe)2 → WO2(OMe)⁻ + OCH3 (X = OMe, methoxo)", "ωB97M-V": 2.44, "PBE0-D3(BJ)": 2.56, "r²SCAN-D4": 2.7, "B2GP-PLYP-D3(BJ)": 2.76, "CCSD(T)": 2.54}, {"member": "e⁻ + WO2(OEt)2 → WO2(OEt)⁻ + OEt (X = OEt, ethoxo)", "note": "OEt keeps 1 imaginary mode, of up to 64i cm⁻¹, which pushing the atoms that way didn't remove.", "ωB97M-V": 2.44, "PBE0-D3(BJ)": 2.57, "r²SCAN-D4": 2.71, "B2GP-PLYP-D3(BJ)": 2.79}, {"member": "e⁻ + WO2(OiPr)2 → WO2(OiPr)⁻ + OiPr (X = OiPr, isopropoxo)", "ωB97M-V": 2.63, "PBE0-D3(BJ)": 2.77, "r²SCAN-D4": 2.9, "B2GP-PLYP-D3(BJ)": 3.0}, {"member": "e⁻ + WO2(OtBu)2 → WO2(OtBu)⁻ + OtBu (X = OtBu, tert-butoxo)", "ωB97M-V": 2.7, "PBE0-D3(BJ)": 2.83, "r²SCAN-D4": 2.96, "B2GP-PLYP-D3(BJ)": 3.07}], "agreement": {"margin": 0.05, "all methods": {"on_each_member's_sign": {"agree": 16, "disagree": 0}, "on_each_pair's_order": {"agree": 108, "disagree": 3, "too_close_to_tell": 9}}, "PBE0-D3(BJ) against ωB97M-V": {"on_each_member's_sign": {"agree": 16, "disagree": 0}, "on_each_pair's_order": {"agree": 110, "disagree": 0, "too_close_to_tell": 10}, "mean_difference": 0.174, "mean_absolute_difference_as_percent_of_the_mean_size": 8.9, "mean_absolute_difference_in_changes_between_members_as_percent_of_their_mean_size": 9.3}, "r²SCAN-D4 against ωB97M-V": {"on_each_member's_sign": {"agree": 16, "disagree": 0}, "on_each_pair's_order": {"agree": 109, "disagree": 3, "too_close_to_tell": 8}, "mean_difference": 0.271, "mean_absolute_difference_as_percent_of_the_mean_size": 13.8, "mean_absolute_difference_in_changes_between_members_as_percent_of_their_mean_size": 17.7}, "B2GP-PLYP-D3(BJ) against ωB97M-V": {"on_each_member's_sign": {"agree": 16, "disagree": 0}, "on_each_pair's_order": {"agree": 113, "disagree": 0, "too_close_to_tell": 7}, "mean_difference": 0.313, "mean_absolute_difference_as_percent_of_the_mean_size": 16.0, "mean_absolute_difference_in_changes_between_members_as_percent_of_their_mean_size": 15.2}, "CCSD(T) against ωB97M-V": {"on_each_member's_sign": {"agree": 10, "disagree": 0}, "on_each_pair's_order": {"agree": 43, "disagree": 0, "too_close_to_tell": 2}, "mean_difference": 0.047, "mean_absolute_difference_as_percent_of_the_mean_size": 3.9, "mean_absolute_difference_in_changes_between_members_as_percent_of_their_mean_size": 7.2}}}]}